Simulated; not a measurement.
{"formula": "InGa3O6", "space_group": "P-1", "property": "point defect", "of": {"defect": "Cl on O's site", "site": ["O", "2i", 0.2392, 0.3233, 0.4042]}, "method": {"name": "r²SCAN supercell at one k-point, searched from several starting structures in PBEsol, relaxed in VASP, given its energies by single points in our DFT code, corrected for its size, and set against HSE06's band edges", "program": "VASP 6.6.1 for the supercells' structures, with our DFT code for their energies, our DFT code for the band edges and the permittivity, and pydefect 0.10.1 for the correction", "known_error": "Twenty donors' levels were 0.15 eV from measured ones on average, but the seven deeper than 0.1 eV were 0.4 off and the worst 1.4; formation energies were 0.5 eV off for Schottky and Frenkel pairs, nearly all in halides, and a like calculation of neutral oxygen vacancies was 0.8 eV off. All those tests but the oxygen vacancies' had VASP's energies for the supercells, and not our DFT code's. The cells weren't relaxed again in our DFT code, which would usually change the energies only slightly."}, "notes": ["Charges from +1 to −1 were calculated, in a supercell of 80 atoms whose images lie 9.7 Å apart. There, at one mean-value k-point, away from Γ, VASP relaxed ten defect structures with PBEsol, and then, with r²SCAN, the best at each charge that the defect held. A relaxation stops, often at its first step in the second functional, once it is predicted to gain under 4 meV more in the first or 8 meV in the second, and that gain is counted. One that runs out of steps may have up to 50 meV left. The size correction (after Kumagai and Oba) uses a static permittivity of 9.4 to 12.1 by axis. Of three sites it is on the one that is lowest at a charge of +1, by 0.44 and 0.65 eV in PBEsol. Its other charges were started only there, and on another site its levels may differ. Of the six sites that O has, only three were calculated.", "The remaining notes are on the crystal's structure and ground state.", "The gap in r²SCAN is typically 20 to 30% too narrow, by our tests."], "caution": "Some of these results are doubtful; see the notes after them.", "structure": {"cell": {"a": 6.289, "b": 6.498, "c": 6.677, "alpha": 72, "beta": 61.95, "gamma": 75.79}, "sites": [["In", "2i", 0.0768, 0.3118, 0.195], ["Ga", "2i", 0.1081, 0.1729, 0.7089], ["Ga", "2i", 0.4052, 0.8117, 0.2941], ["Ga", "2i", 0.4222, 0.6883, 0.8169], ["O", "2i", 0.0628, 0.6664, 0.0614], ["O", "2i", 0.1295, 0.9665, 0.2635], ["O", "2i", 0.2392, 0.3233, 0.4042], ["O", "2i", 0.3013, 0.6778, 0.6035], ["O", "2i", 0.3683, 0.0101, 0.7688], ["O", "2i", 0.4555, 0.3527, 0.9321]], "relaxed_in": "r²SCAN", "starting_structure": "an ordered model of a disordered alloy, made by putting other elements into a structure from the Materials Project or the Crystallography Open Database and relaxing it with the learned potential PET-OMat"}, "values": {"host_band_gap_eV": 3.76, "stable_charges": [1, 0], "further_charges_may_be_stable": true, "transition_levels": [{"charges": "+1/0", "above_valence_band_eV": 3.73, "below_conduction_band_eV": 0.03, "kind": "shallow donor"}], "formation_energy_with_fermi_level_at_valence_band_top_eV": {"+1": -1.77, "0": 1.96}, "formation_energy_with_fermi_level_in_mid_gap_eV": 0.11, "growth_for_these_energies": {"favours_the_defect": "most", "chemical_potentials_from_elements_at_0_K_eV": {"Cl": -1.85, "O": -3.0}, "in_equilibrium_with": ["the phases into which the crystal would decompose, in its place", "solid Ga₂O₃ from the Materials Project", "solid In₇Cl₉ from the Materials Project", "solid InOCl from the Materials Project"]}}, "ground_state": {"method": "r²SCAN", "program": "our DFT code", "energy_above_hull_meV_per_atom": 12, "magnetic_order": "none"}, "notes_on_the_results": {"notes": ["Aligned by the mean electrostatic potential, HSE06's valence-band top lies 0.84 eV below r²SCAN's, and its conduction-band bottom 0.29 eV above r²SCAN's, whose gap is 2.63 eV with the supercell's settings. Unless it is said below, a deep level stays put while those edges move, so its depth changes by that edge's shift.", "The formation energies and levels are from single points in our DFT code with r²SCAN, at the same k-point, on the structures that VASP relaxed: the perfect cell's and the defect's at a charge of +1. The elements' energies are our DFT code's too, as the chemical potentials are. The structures, the spins, the orbitals that decide which states count and the band masses are VASP's. So are r²SCAN's own gap and band edges above.", "The level (+1/0) is shallow: no deeper state of its electron was found by a search that began in PBEsol, and a hydrogen-like model with a calculated band mass of 0.25 free-electron masses binds it by roughly 0.03 eV.", "At a charge of +1, it has 2 Ga at 2.30 to 2.46 Å and 1 In at 2.51 Å, where O had 2 Ga at 1.83 to 1.94 Å and 1 In at 2.11 Å, and lies 0.4 Å off the site.", "These energies put the crystal 12 meV per atom above its competing phases of other formulas, which is within the functional's error, so it is taken as level with them, which narrows the chemical potentials' range or fixes them.", "At a charge of −1 each of the search's usual starting structures that settled in PBEsol left the extra electrons in its conduction band, which lies too low, or just below it, in an orbital that reaches far from the defect. In the perfect supercell, the best of nine other k-points puts the lowest empty level 1.10 eV higher than the usual one does. So four distorted starting structures were relaxed again at that k-point, whose total energies can't be set against the usual one's. None gave a settled structure with those electrons localised below the usual k-point's conduction band. A DX centre isn't ruled out.", "Cl₂ and O₂ are taken as no richer than at 1000 K and 1 bar, and all else is at 0 K. With the Fermi level less than 1.77 eV above the valence-band top its energy is below zero, so it would form until it had pushed the Fermi level back.", "Only the nearest neighbours are listed, so longer bonds may be left out. HSE06 often makes so wide a gap too narrow, by a few tenths of an eV or, in the widest, by over 2 eV, so levels may lie further from one edge or both than is given, and one just inside the true gap may be missed. The edges' error also passes into the formation energies of charged states, and of those with a shallow or localised carrier."]}, "run_times": {"this_property": ["Our DFT code, r²SCAN single point, 3 runs: from 10 s (20 atoms, 48 k-points) to 26 s (80 atoms, 1 k-point) on 4 vCPUs, summing to 53 s.", "Our DFT code, HSE06 single point with band energies (20 atoms, 48 k-points, bands at 3 k-points): 2.9 min on 16 vCPUs (AMD EPYC).", "Our DFT code, r²SCAN single point with band energies (20 atoms, 100 k-points, bands at 4 k-points): 9 s on 16 vCPUs (AMD EPYC).", "Our DFT code, r²SCAN DFPT Γ-point phonons, permittivity and Born charges with their ground state (20 atoms, 80 k-points, 80-point k-mesh for the density and further k-points of its own for the field's response): 2.5 min on 16 vCPUs (AMD EPYC).", "pydefect, finite-size charge corrections, 9 runs: 2 to 3 s each on 4 vCPUs (AMD EPYC), summing to 24 s.", "Its runs, timed or not, include those on the perfect crystal, and any on an element, but not those behind its hull of competing phases."]}}